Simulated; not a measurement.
{"fragment": "CHCCHCHO", "formula": "C4H3O", "face": "Pt(111)", "about": "Part of a network of reactions for the thermal atomic layer deposition of Pt on itself. The slab was cut from the crystal at rev-vdW-DF2's lattice (a = 3.954 Å), and is 6.8 Å thick, with its lowest 50% of atoms held. In rev-vdW-DF2's tests of this slab with Cl, CO and an adatom, a finer k-mesh than the energies' moved an energy of adsorption by up to 0.02 eV (1.5%), a wider cell (where the site was the same) by 0.03 eV (1.7%), and more held layers by 0.04 eV (2.7%), where the percentages are of those energies' mean size.", "method": "Plane-wave PAW DFT. rev-vdW-DF2 made the structures and vibrations, from starts that learned potentials proposed, and r²SCAN+rVV10, optB88-vdW and RPBE are single points on those structures. optB88-vdW is close kin to rev-vdW-DF2, so their agreement shows little, and RPBE has no dispersion, so it binds large fragments too weakly. A star marks what is adsorbed. Each fragment is alone in its cell on a clean face, where a film that grows is crowded and rough. Energies are electronic, with no zero-point energy unless they say so. The slab is Pt76, with its lowest 38 atoms held, in a cell of 1.29 nm² by 25 Å, with a dipole correction. Its k-mesh is 2×2 shifted for structures and 3×3 shifted for energies, which are extrapolated from a Gaussian smearing of 0.2 eV. Each energy had a search for lower electronic states. rev-vdW-DF2's also tested for a magnet, and the other methods have spin only where it found one. Free molecules and solids were relaxed in rev-vdW-DF2 too, in cells and meshes of their own, and each method has one cutoff for them and the slab. Atoms count as bonded within 1.22 times the sum of their covalent radii plus 0.1 Å, and hollows of different stacking aren't told apart. Wavenumbers are with the slab held still, so by the reduced mass the stretch of a bond to one of its atoms is too low, by up to about half where that atom is much the lighter.", "search": "The learned potential PET-MAD relaxed 112 starts, which were made by docking it at random sites. It then tried 96 changes to the lowest. Another learned potential relaxed 144 more starts. DFT relaxed 5 of the proposed structures.", "known_errors": ["Against 9 binding energies of H, O and small molecules on Ru, Rh and Ir, derived from measurements, the mean absolute error was 0.33 eV (29% of the mean size) in rev-vdW-DF2, 0.49 (43%) in r²SCAN+rVV10, 0.33 (29%) in optB88-vdW and 0.29 (25%) in RPBE. In rev-vdW-DF2, all of them were too strong. RPBE's error is mostly that of NH₃ and two alkanes, which it binds too weakly or not at all. In rev-vdW-DF2, 7 differences between them of over 0.2 eV (0.61 on average) were 25% off, and 100% had the right sign. So rev-vdW-DF2 missed our pass mark (0.2 eV and 25%, with differences under 50% off and 85% right in sign). Trends between faces are barely tested. No measured case had a halogen, a precursor or a large ligand, or was on Mo or a compound.", "A random 75 early fragments were searched again, about three times as hard and from another seed. In rev-vdW-DF2 that found a state over 0.1 eV lower (3% of a mean formation energy) in 6 of them, by at most 0.8 eV. The larger ones among them had had about 50 to 65 starts on PET-MAD, where later ones have 112."], "formation_energy_eV": {"reaction": "4 CH4(g) + H2O(g) → CHCCHCHO* + 7.5 H2(g)", "rev-vdW-DF2": 4.89, "r²SCAN+rVV10": 5.14, "optB88-vdW": 4.96, "RPBE": 6.74, "range": "1.85 eV, 34% of their mean size (0.25 eV without RPBE)", "signs": "agree"}, "in_rev-vdW-DF2": {"bonded": "C to 2 Pt (×2); C to 1 Pt (×2); O to 1 Pt", "bonds_to_the_slab_Å": {"C1–Pt(s)": [2.04, 2.12], "C3–Pt(s)": [1.99, 2.29], "C4–Pt(s)": [2.21], "C6–Pt(s)": [2.49], "O8–Pt(s)": [2.12]}, "own_bonds_Å": {"C1–H2": 1.1, "C1–C3": 1.42, "C3–C4": 1.46, "C4–H5": 1.1, "C4–C6": 1.44, "C6–H7": 1.11, "C6–O8": 1.29}, "bader_charge_e": -0.33, "bader_charges_e": {"C1": -0.13, "H2": 0.1, "C3": -0.12, "C4": -0.05, "H5": 0.07, "C6": 0.77, "H7": 0.07, "O8": -1.02}, "work_function_eV": {"clean": 5.95, "with_it": 5.29}, "d_band_centre_of_the_bonded_atoms_when_clean_eV": -2.18, "largest_move_of_a_slab_atom_Å": 0.21, "wavenumbers_cm-1": "91 129 201 258 326 358 362 438 482 597 704 769 832 893 926 1038 1094 1240 1296 1359 1407 2929 3025 3035", "poses_and_their_eV_above_it_on_the_structures_mesh": [["C to 2 Pt (×2); C to 1 Pt (×2); O to 1 Pt", 0.0], ["C to 2 Pt; C to 1 Pt; O to 1 Pt", 0.01], ["C to 2 Pt (×2); O to 1 Pt", 0.1], ["C to 2 Pt (×2); C to 1 Pt", 0.13]], "structure_Å": "C1 0.00 0.00 1.61; H2 -0.39 0.48 2.52; C3 1.28 -0.59 1.48; C4 2.56 -0.27 2.10; H5 2.61 0.66 2.68; C6 3.63 -1.19 2.35; H7 4.47 -0.78 2.95; O8 3.67 -2.46 2.11; Pt(s) -1.31 -0.67 0.20; Pt(s) 0.85 1.13 0.04; Pt(s) 1.18 -1.91 0.00; Pt(s) 3.58 -0.04 0.15; Pt(s) 3.80 -2.87 0.04"}, "run_times": ["a search for a fragment's poses with the learned potential PET-MAD (84 atoms): 603 s on 16 vCPUs (AMD EPYC).", "relaxations with a learned potential, and not DFT (84 atoms): 21 s on one shared H100.", "rev-vdW-DF2 relaxation of a slab, 6 runs (76 to 84 atoms): 85 to 191 s each on 16 vCPUs (AMD EPYC, Intel Xeon).", "rev-vdW-DF2 single point on a slab, with a search for lower electronic states, 4 runs (76 to 84 atoms): 26 to 1,104 s each on 16 vCPUs (AMD EPYC, Intel Xeon).", "r²SCAN+rVV10 single point on a slab, with a search for lower electronic states, 2 runs (76 to 84 atoms): 201 to 275 s each on 16 vCPUs (AMD EPYC).", "optB88-vdW single point on a slab, with a search for lower electronic states, 2 runs (76 to 84 atoms): 94 to 106 s each on 16 vCPUs (AMD EPYC).", "RPBE single point on a slab, with a search for lower electronic states, 2 runs (76 to 84 atoms): 88 to 91 s each on 16 vCPUs (AMD EPYC, Intel Xeon).", "rev-vdW-DF2 force constants of an adsorbate by finite differences in the DFT code, 2 runs (84 atoms): 437 to 1,274 s each on 16 vCPUs (AMD EPYC, Intel Xeon)."]}